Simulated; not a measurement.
{"formula": "Cu7Sn", "space_group": "Fm-3m", "property": "optical response and colour of a metal", "method": {"name": "r²SCAN", "program": "dft", "known_error": "In our tests on 21 metals, its reflectance near 633 nm missed the measured one by 4 percentage points in the median, but by 19 to 28 in copper, TiN and AuAl₂, and in an earlier test by 38 in VN."}, "notes": ["The spectrum is that of independent particles, without local fields or spin–orbit coupling. The free electrons' damping isn't calculated, but taken as 0.1 eV. The transitions between bands are smeared by 0.1 eV, and their lifetimes, which would smooth peaks and dips, are left out.", "A reflectance is a flat surface's at normal incidence, and the colour is that of its mirror reflection in daylight. They and ε are means over polarisations. The film is free-standing and has that mean ε, and the sunlight is AM1.5G. The sphere is far smaller than the wavelength, and a value for a range is a mean over photon energy. The dip is the lowest clear local minimum from 390 to 750 nm, and its place is only rough.", "r²SCAN puts the filled d bands of Cu too high, so any transitions from them begin too low, in a true metal by some tenths of an eV.", "The lowest plasmon is taken as the first energy at which ε₁ rises through zero with an ε₂ under 2, or under 5 if that zero is sharp. The strongest peak of energy loss can lie far higher. Over 8 eV ε₁ often grazes zero, so the plasmon can be many eV wide, and another zero could have counted. Its energy hasn't been tested against measurement.", "The remaining notes are on the crystal's structure and ground state.", "r²SCAN puts grey tin, the reference for Sn, about 0.1 eV per atom too far below white tin, the metal (against the real difference in Mehl et al., arXiv:2010.07168). So a metal's formation energy can be about 0.1 eV too high for each Sn atom, as our fit to measured intermetallics also finds, with a wide scatter. That changes its energy above the hull only where elemental Sn is a competing phase."], "values": {"unscreened_plasma_energy_of_free_electrons_eV": 6.51, "lowest_plasmon_eV": 12.26, "interband_onset_eV": null, "reflectance_percent": {"450 nm": 59, "550 nm": 64, "633 nm": 75, "650 nm": 77}, "permittivity_at_633_nm": {"ε1": -13, "ε2": 9.1}, "dip_in_reflectance": {"wavelength_nm": 480, "reflectance_percent": 55}, "interband_ε2": {"0.5 eV": 117, "0.75 eV": 73, "1 eV": 37, "1.25 eV": 16, "1.5 eV": 10, "2 eV": 8.6, "3 eV": 8.9, "5 eV": 6.0}, "plasmonic_quality_−ε1/ε2_at_633_nm": 1.4, "colour_CIELAB": {"L*": 84, "a*": 4, "b*": 7, "C*": 8}, "sunlight_absorbed_by_an_opaque_piece_percent": 23, "daylight_through_a_10_nm_film_percent": 36, "absorption_of_a_small_sphere_in_water_um2_per_um3": {"400 to 700 nm": 22, "700 to 1350 nm": 2.0}, "mean_interband_ε2_from_800_to_2500_nm": 43}, "structure": {"cell": {"a": 7.421}, "sites": [["Cu", "4a", 0, 0, 0], ["Cu", "24d", 0, 0.25, 0.25], ["Sn", "4b", 0.5, 0.5, 0.5]], "relaxed_in": "r²SCAN", "starting_structure": "a guess, made by putting other elements into a known structure and scaling its cell"}, "ground_state": {"method": "r²SCAN", "program": "dft", "energy_above_hull_meV_per_atom": 59, "magnetic_order": "none"}, "notes_on_the_results": {"notes": ["With the transitions between bands, the lowest plasmon lies at 12.26 eV, where the mean ε₁ rises through zero and ε₂, with the free electrons' part, is 1.7.", "Up to 8 eV, the mean ε₂ of the transitions between bands has a local peak of 11 at 2.7 eV. It is already over 1 at 0.3 eV, the lowest energy that is looked at, so no onset is given. A clear window, in which it stays under 1 just above the plasmon, is looked for only where the plasmon lies under 5 eV.", "The absorption of a small sphere of it in water has no strong, clear peak between 0.5 and 5 eV, but rises to 75 μm² per μm³ by 5 eV. The sphere's plasmon needs ε₁ near −3.5 and a small ε₂."]}, "run_times": {"this_property": ["r²SCAN single point with independent-particle optics (8 atoms, 9×9×9 k-mesh, 107 bands, k·p interpolation between the k-points): 35 s on 4 vCPUs (AMD EPYC)."]}}